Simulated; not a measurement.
{"formula": "RbCeNiF6", "space_group": "P-31c", "property": "effective masses", "method": {"name": "r²SCAN+U without spin–orbit coupling or phonons, as the bare bands' conductivity masses, averaged over each edge's carriers at 300 K", "program": "The DFT code and BoltzTraP2 26.3.1"}, "notes": ["A carrier's mass is the harmonic mean over directions.", "The distance to the next band is the least at one k-point, among the states within 0.1 eV of the edge.", "A density-of-states mass is that of one band with both spins which would hold as many carriers.", "The moments are held in their order, which a real crystal may have lost at 300 K. Another order, even of nearly the same energy, can halve or double a heavy mass.", "Values are capped at 50 mₑ. A heavier mass is only rough, and the interpolation's noise can make it far too light.", "These masses can depend strongly on the U, and with the same U two codes differed by a quarter in one of our tests. Real carriers in such a crystal may hop as small polarons, which are left out.", "Coordinates of k are in the reciprocal axes of the conventional cell.", "The remaining notes are on the crystal's structure and ground state.", "In our tests on five chlorides and bromides, the gap in r²SCAN with a U was up to 1.5 eV too narrow. We have tested no fluoride, whose gap may be several eV too narrow.", "r²SCAN+U can choose the wrong magnetic order, or give one to a crystal that really has none."], "caution": "Some of these results are doubtful; see the notes after them.", "values": {"electron_mass_mₑ": "over 50", "electron_masses_by_direction_mₑ": {"in the ab plane": "over 50", "along c": "over 50"}, "electron_density_of_states_mass_mₑ": 48, "effective_density_of_conduction_states_at_300_K_per_cm3": 8.3e+21, "conduction_bottom_at": "near k = (0.29, −0.14, 0.08)", "distance_to_the_next_conduction_band_of_its_spin_eV": 0.0, "distance_to_the_conduction_bottom_of_the_other_spin_eV": 0.12, "hole_mass_mₑ": "over 50", "hole_masses_by_direction_mₑ": {"in the ab plane": "over 50", "along c": "over 50"}, "hole_density_of_states_mass_mₑ": 35, "effective_density_of_valence_states_at_300_K_per_cm3": 5.1e+21, "valence_top_at": "M", "distance_to_the_next_valence_band_of_its_spin_eV": 0.0, "distance_to_the_valence_top_of_the_other_spin_eV": "over 3"}, "structure": {"cell": {"a": 5.839, "c": 11.675}, "sites": [["Rb", "2b", 0, 0, 0], ["Ce", "2c", "1/3", "2/3", 0.25], ["Ni", "2d", "2/3", "1/3", 0.25], ["F", "12i", 0.0369, 0.3912, 0.6527]], "relaxed_in": "r²SCAN+U (U = 1 eV on Ce and 2.4 eV on Ni)", "starting_structure": "a calculated one from the Alexandria database"}, "ground_state": {"method": "r²SCAN+U", "program": "dft", "energy_above_hull_meV_per_atom": 132, "magnetic_order": "ferromagnetic", "kind_of_order_is_decided_in_this_method": false}, "notes_on_the_results": {"notes": ["Electrons, whose edge lies at a point near k = (0.29, −0.14, 0.08): 990 mₑ in the ab plane and 5600 along c, with a harmonic mean of 1400. Their density-of-states mass, that of one band with both spins which would hold as many carriers as all their valleys do, is 48.0 mₑ. Two bands of one spin meet at the edge, to within 5 meV. The other spin's edge lies about 0.12 eV higher.", "The valence band comes within 0.02 eV of its top at a point near k = (0.29, −0.14, 0.08) too.", "Holes, whose edge lies at M: 1600 mₑ in the ab plane and 8400 along c, with a harmonic mean of 2200. Their band comes within 0.02 eV of that edge at a point near k = (0.29, −0.14, 0.08), where the gap counts as direct. Their density-of-states mass, that of one band with both spins which would hold as many carriers as all their valleys do, is 34.6 mₑ. Two bands of one spin meet at the edge, to within 5 meV. The other spin's edge lies about 3.05 eV lower.", "HSE06 puts the conduction bottom at Γ, so the electrons' masses may differ from these.", "HSE06 puts the valence top at Γ, so the holes' masses may differ from these.", "The gap of these bands, 2.29 eV, is well under HSE06's, 4.29, but HSE06 can overstate the gaps of such compounds, so either may be the nearer.", "The conduction band may be cerium's 4f, which r²SCAN misplaces.", "The remaining notes are on the crystal's structure and ground state.", "The magnetic order is undecided, since the lowest states are too close to rank with confidence."], "on_the_method": {"known_error": "We have no test on magnets or on bands as narrow as its electrons' and holes', whose masses depend strongly on the functional and the U, and whose real carriers often hop as small polarons."}}, "run_times": {"this_property": ["r²SCAN+U single point with band energies, 5 runs (18 atoms, 150 k-points, spin-polarised): from 43 s (bands at 28 k-points) to 2.0 min (bands at 320 k-points) on 16 vCPUs (Intel Xeon), summing to 6.3 min.", "BoltzTraP2, band interpolation and Boltzmann transport (18 atoms, 14 bands, 31 irreducible k-points): 6 s on 4 vCPUs (AMD EPYC).", "Together these used 1.7 vCPU-hours."]}}